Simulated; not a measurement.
{"material": "amorphous SiO₂/largely crystalline HfO₂ with an oxide layer of Pb", "family": "dipole layers between amorphous silica and largely crystalline hafnia", "design": {"dopant": "Pb", "codopant": null, "share": 50}, "added_cations_1e14_per_cm2": {"Pb": 7.26}, "method": "Learned potentials made this structure. NEP89 quenched the two films, and PET-MAD relaxed them, and then, with every mass set to 25 u, melted the middle of the stack at 5000 K, held it at 3200 K for 4.5 ps, cooled it to 1400 K in 9 ps and then to 100 K, and relaxed it. r²SCAN at 500 eV (PAW, Γ point, dipole correction) then relaxed it for up to 12 steps, towards 0.12 eV/Å. Atoms tagged 0 stayed where the potentials put them, and those tagged 2 moved as one body. The undoped stacks' and crystalline oxides' values were calculated beforehand in the DFT code, with the same PAW files. A threshold shift is the vacuum step of a blank, which is the same stack with a layer of HfO₂, less this stack's.", "check_against_measurements": "This method missed its check: for six elements, differences between mean shifts were 0.32 V off, where 0.25 was allowed and predicting no change gives 0.44. That supports a large change's direction, and not its size. The other quantities are unchecked. No measured shift was compared for Pb.", "limits": "There is no silicon channel, gate metal or fixed charge, and the layer was put at the interface by hand. The potentials have no explicit long-range electrostatics. PET-MAD's energies favour large dipoles more than r²SCAN's do, so it probably exaggerates differences between layers. The slab's free faces can set its gap. The melt's height is fixed by an assumed volume for each oxide, which the added thickness mostly repeats.", "note": "This is one small glass. Its step scatters from glass to glass by 0.6 to 1.2 V, depending on the layer, so only the mean of many is a prediction. A state's shares are as the DFT code divides it among the atoms, and another division would give other shares.", "zero_of_the_shifts": "The blank only adds HfO₂ to HfO₂, which should shift nothing, yet its vacuum step lies 0.26 ± 0.05 V from that of the stack with no layer, for an unknown cause. So the zero of these shifts is unsure by about that much, and those from the blank were mostly more negative than the measured ones.", "threshold_shift_of_all_cells_V": {"mean": -0.876, "standard_error": 0.071, "cells": 128, "mean_from_the_stack_with_no_layer": -0.611}, "r2SCAN": {"vacuum_step_hafnia_less_silica_eV": 1.189, "slab_gap_eV": 2.073, "highest_filled_state_shares": {"O": 0.95, "Si": 0.0, "Hf": 0.05, "Pb": 0.01}, "lowest_empty_state_shares": {"O": 0.35, "Si": 0.02, "Hf": 0.0, "Pb": 0.62}, "threshold_shift_V": -1.937, "largest_force_left_eV_per_angstrom": 0.062, "dopants": {"Pb": {"effective_coordination_number": 3.42, "oxygen_bond_angstrom": 2.355, "share_of_its_oxygens_on_Si": 0.22, "share_of_its_oxygens_on_Hf": 0.87}}, "Si_O_Si_bridges": 43, "oxygens_on_one_Si": 10, "O_O_bonds": 0}, "structure_from_the_learned_potentials": {"cell_angstrom": [10.5, 10.5, 29.0], "elements": "O Si Si O Si Si O O O O O O O O Si Si O Si O O Si O Si O O O O O O O O O Si Si Si Si O Si O O O O O O O O O Si Si Si O O Si O Si Si Si O O Si O Si O O O O O O O O Si O O O O Hf O Hf Hf O O Hf O O Hf O O O O O O O O O Hf O O O O Hf Hf O Hf Hf Hf O O Hf O Hf O O Hf Hf Hf O Hf O Hf Hf O Hf O O O O O O O O O O O O Hf O O Hf O O Hf Hf O O O Pb Pb Pb O O Pb Pb O O O O Pb Pb Pb O", "tags": "0011110101001001111010101000011110000011100111111000010001011110000010012121122121112112222211121212122112222122222112121111111221211112222112121111111111111111", "positions_angstrom": [[3.792, 8.636, 7.405], [7.759, 6.128, 5.672], [9.757, 1.086, 9.162], [7.464, 9.377, 11.699], [10.38, 8.767, 8.604], [1.54, 10.086, 10.527], [2.529, 9.743, 5.476], [3.959, 5.302, 9.574], [0.84, 8.974, 7.279], [9.601, 7.352, 8.742], [9.82, 1.981, 7.807], [0.315, 0.647, 5.787], [0.808, 8.786, 9.93], [5.934, 2.507, 5.381], [5.158, 8.145, 8.146], [6.39, 0.056, 11.564], [7.868, 3.588, 11.81], [3.191, 1.19, 8.798], [10.396, 1.606, 16.146], [5.305, 6.587, 7.764], [7.954, 9.212, 16.522], [7.894, 6.068, 7.283], [3.463, 5.904, 11.055], [7.062, 10.428, 5.336], [6.583, 3.094, 9.425], [6.581, 5.103, 5.224], [7.075, 1.338, 7.533], [5.059, 8.904, 5.098], [7.426, 7.683, 5.263], [5.056, 8.558, 9.703], [2.358, 9.734, 11.851], [6.298, 0.601, 10.016], [7.985, 3.436, 10.191], [0.003, 4.905, 5.81], [1.467, 10.311, 6.56], [2.9, 5.617, 5.605], [6.392, 8.9, 7.403], [5.436, 4.038, 5.689], [2.027, 5.244, 11.32], [3.354, 7.547, 11.104], [8.883, 2.063, 10.089], [0.161, 3.307, 5.657], [8.515, 2.015, 5.484], [4.644, 5.484, 12.044], [9.133, 8.43, 17.265], [0.602, 0.862, 10.137], [2.9, 2.401, 9.758], [7.372, 2.671, 13.15], [6.11, 1.63, 8.798], [7.073, 1.446, 5.915], [10.377, 5.223, 7.409], [4.625, 1.343, 8.113], [3.629, 8.592, 5.769], [8.709, 4.797, 9.482], [6.535, 8.962, 5.764], [9.963, 1.967, 6.187], [4.356, 5.309, 8.028], [8.135, 0.284, 16.196], [9.2, 5.596, 5.089], [8.832, 1.719, 15.753], [3.048, 10.214, 9.682], [3.861, 9.087, 10.899], [9.37, 10.058, 8.728], [1.372, 5.433, 5.137], [4.016, 4.548, 5.018], [2.956, 5.472, 7.23], [5.168, 4.098, 7.304], [2.117, 0.875, 7.634], [7.469, 8.493, 15.148], [3.246, 7.139, 5.197], [9.157, 5.873, 8.262], [6.615, 1.351, 12.534], [4.345, 7.515, 23.982], [2.801, 10.179, 18.267], [0.847, 10.329, 23.938], [6.102, 8.764, 19.416], [1.994, 2.193, 18.802], [0.847, 3.709, 22.448], [4.347, 8.961, 22.46], [6.058, 6.021, 15.819], [6.099, 5.124, 21.966], [2.404, 4.207, 19.214], [2.662, 6.179, 18.702], [5.754, 4.148, 17.84], [4.346, 3.708, 22.45], [1.138, 8.837, 20.323], [0.97, 8.28, 17.829], [6.099, 10.374, 21.976], [0.846, 5.075, 23.922], [7.844, 10.328, 23.937], [7.849, 5.076, 23.923], [2.597, 5.123, 21.967], [6.861, 6.61, 13.18], [1.445, 6.31, 15.973], [9.554, 4.92, 19.765], [7.844, 2.271, 23.978], [7.816, 3.837, 20.348], [7.844, 7.516, 23.981], [8.045, 2.838, 16.594], [6.096, 6.371, 23.552], [2.652, 8.216, 18.968], [4.344, 2.269, 23.981], [0.847, 8.963, 22.463], [5.268, 5.394, 13.932], [5.433, 8.056, 15.791], [2.597, 2.594, 22.165], [9.597, 7.848, 22.171], [7.846, 8.962, 22.461], [9.595, 10.375, 21.981], [3.27, 5.91, 16.482], [6.096, 7.848, 22.17], [2.596, 10.375, 21.978], [9.596, 6.37, 23.553], [9.595, 1.127, 23.562], [2.596, 6.37, 23.552], [4.244, 8.924, 20.241], [7.336, 4.697, 16.718], [0.846, 2.271, 23.977], [9.953, 8.848, 19.283], [6.096, 1.124, 23.559], [5.899, 6.797, 19.443], [10.382, 6.5, 17.214], [6.596, 8.896, 17.412], [10.065, 0.279, 18.697], [0.756, 3.95, 20.378], [5.904, 0.352, 18.97], [7.987, 5.355, 18.416], [9.595, 2.596, 22.167], [4.35, 10.327, 23.934], [4.047, 7.765, 17.264], [4.347, 5.074, 23.923], [8.565, 2.088, 14.138], [2.52, 1.135, 15.958], [2.773, 4.068, 17.216], [1.222, 0.863, 17.667], [9.597, 5.123, 21.965], [6.094, 2.595, 22.166], [7.845, 3.71, 22.448], [2.597, 7.849, 22.17], [4.252, 3.947, 20.177], [6.094, 4.877, 19.647], [2.596, 1.126, 23.56], [7.965, 9.092, 20.161], [0.846, 7.515, 23.982], [9.887, 6.82, 19.374], [6.948, 7.313, 11.105], [8.836, 7.112, 14.017], [1.796, 3.298, 15.282], [4.74, 9.903, 15.323], [3.749, 4.562, 14.926], [7.906, 1.142, 19.81], [2.659, 9.624, 14.728], [4.894, 9.888, 11.859], [4.091, 7.124, 14.649], [6.46, 3.688, 14.016], [8.961, 5.866, 15.86], [3.746, 0.926, 20.084], [4.822, 1.186, 16.782], [1.294, 3.878, 9.84], [0.165, 4.723, 18.053]]}, "structure_after_r2SCAN": {"cell_angstrom": [10.5, 10.5, 29.0], "elements": "O Si Si O Si Si O O O O O O O O Si Si O Si O O Si O Si O O O O O O O O O Si Si Si Si O Si O O O O O O O O O Si Si Si O O Si O Si Si Si O O Si O Si O O O O O O O O Si O O O O Hf O Hf Hf O O Hf O O Hf O O O O O O O O O Hf O O O O Hf Hf O Hf Hf Hf O O Hf O Hf O O Hf Hf Hf O Hf O Hf Hf O Hf O O O O O O O O O O O O Hf O O Hf O O Hf Hf O O O Pb Pb Pb O O Pb Pb O O O O Pb Pb Pb O", "tags": "0011110101001001111010101000011110000011100111111000010001011110000010012121122121112112222211121212122112222122222112121111111221211112222112121111111111111111", "positions_angstrom": [[3.792, 8.636, 7.405], [7.759, 6.128, 5.672], [9.779, 1.084, 9.166], [7.519, 9.43, 11.648], [10.392, 8.77, 8.608], [1.572, 10.075, 10.52], [2.529, 9.743, 5.476], [3.878, 5.287, 9.557], [0.84, 8.974, 7.279], [9.622, 7.352, 8.723], [9.82, 1.981, 7.807], [0.315, 0.647, 5.787], [0.824, 8.776, 9.926], [5.934, 2.507, 5.381], [5.158, 8.145, 8.146], [6.444, 0.1, 11.56], [7.941, 3.664, 11.707], [3.193, 1.184, 8.801], [10.942, 1.732, 15.627], [5.305, 6.587, 7.764], [8.447, 9.517, 16.104], [7.894, 6.068, 7.283], [3.792, 5.96, 11.119], [7.062, 10.428, 5.336], [6.592, 3.114, 9.378], [6.581, 5.103, 5.224], [7.075, 1.338, 7.533], [5.059, 8.904, 5.098], [7.426, 7.683, 5.263], [5.038, 8.572, 9.688], [2.404, 9.717, 11.825], [6.302, 0.624, 10.003], [8.01, 3.442, 10.122], [0.003, 4.905, 5.81], [1.467, 10.311, 6.56], [2.9, 5.617, 5.605], [6.392, 8.9, 7.403], [5.436, 4.038, 5.689], [2.62, 5.052, 11.731], [3.372, 7.543, 11.11], [8.874, 2.048, 10.061], [0.161, 3.307, 5.657], [8.515, 2.015, 5.484], [5.289, 5.838, 11.679], [9.696, 8.8, 16.774], [0.619, 0.847, 10.136], [2.922, 2.404, 9.757], [7.592, 2.717, 13.039], [6.108, 1.639, 8.795], [7.073, 1.446, 5.915], [10.377, 5.223, 7.409], [4.625, 1.343, 8.113], [3.629, 8.592, 5.769], [8.732, 4.792, 9.436], [6.535, 8.962, 5.764], [9.963, 1.967, 6.187], [4.356, 5.309, 8.028], [8.535, 0.628, 15.96], [9.2, 5.596, 5.089], [9.366, 1.947, 15.405], [3.056, 10.227, 9.664], [3.895, 9.092, 10.942], [9.384, 10.058, 8.72], [1.372, 5.433, 5.137], [4.016, 4.548, 5.018], [2.956, 5.472, 7.23], [5.168, 4.098, 7.304], [2.117, 0.875, 7.634], [7.988, 8.884, 14.676], [3.246, 7.139, 5.197], [9.157, 5.873, 8.262], [6.733, 1.427, 12.476], [4.941, 7.935, 23.454], [3.268, 10.569, 17.746], [1.444, 10.749, 23.409], [6.661, 9.113, 18.966], [2.586, 2.62, 18.449], [1.443, 4.129, 21.919], [4.944, 9.381, 21.932], [6.566, 6.312, 15.478], [6.695, 5.544, 21.437], [3.044, 4.627, 18.801], [3.187, 6.588, 18.21], [6.443, 4.324, 17.424], [4.942, 4.128, 21.921], [1.701, 9.237, 19.809], [1.526, 8.658, 17.325], [6.695, 10.794, 21.447], [1.442, 5.495, 23.394], [8.441, 10.749, 23.408], [8.445, 5.496, 23.394], [3.193, 5.543, 21.438], [7.569, 6.601, 12.862], [1.965, 6.685, 15.45], [10.129, 5.316, 19.251], [8.44, 2.691, 23.45], [8.422, 4.217, 19.817], [8.44, 7.936, 23.452], [8.778, 3.196, 16.215], [6.692, 6.791, 23.024], [3.183, 8.612, 18.495], [4.941, 2.689, 23.452], [1.443, 9.383, 21.934], [5.852, 5.619, 13.679], [5.954, 8.446, 15.305], [3.194, 3.014, 21.637], [10.193, 8.268, 21.642], [8.443, 9.382, 21.933], [10.192, 10.795, 21.452], [3.76, 6.314, 16.014], [6.692, 8.268, 21.641], [3.192, 10.795, 21.45], [10.192, 6.79, 23.024], [10.191, 1.548, 23.033], [3.192, 6.791, 23.024], [4.79, 9.349, 19.719], [7.958, 5.032, 16.303], [1.443, 2.691, 23.449], [10.509, 9.238, 18.789], [6.692, 1.544, 23.031], [6.318, 7.169, 18.916], [10.923, 6.892, 16.72], [7.137, 9.065, 16.978], [10.621, 0.686, 18.25], [1.351, 4.425, 19.854], [6.482, 0.68, 18.36], [8.481, 5.856, 17.962], [10.192, 3.016, 21.638], [4.947, 10.747, 23.406], [4.467, 8.203, 16.69], [4.944, 5.495, 23.394], [8.924, 2.159, 13.804], [3.126, 1.703, 15.629], [3.349, 4.485, 16.794], [1.781, 1.344, 17.275], [10.194, 5.543, 21.436], [6.691, 3.016, 21.638], [8.442, 4.13, 21.92], [3.193, 8.269, 21.642], [4.871, 4.333, 19.696], [6.691, 5.273, 19.165], [3.193, 1.546, 23.032], [8.54, 9.457, 19.654], [1.443, 7.935, 23.453], [10.485, 7.203, 18.851], [7.196, 7.364, 10.88], [9.427, 7.524, 13.574], [2.292, 3.715, 14.866], [5.31, 10.302, 14.964], [4.196, 4.906, 14.463], [8.474, 1.536, 19.29], [3.124, 10.031, 14.876], [4.937, 9.95, 11.842], [4.755, 7.408, 14.122], [6.795, 3.751, 13.989], [9.487, 6.267, 15.369], [4.341, 1.325, 19.579], [5.624, 1.744, 16.328], [1.56, 4.033, 10.162], [0.585, 5.071, 17.47]]}, "run_times": ["melt and quench of 2 cells with the learned potential PET-MAD, 64 runs (160 atoms): 1,930 to 5,071 s each on 4 vCPUs (AMD EPYC, Intel Xeon).", "r²SCAN relaxation, 128 runs (160 atoms): 90 to 915 s each on 16 vCPUs (AMD EPYC, Intel Xeon).", "HSE06 single point, 4 runs (160 atoms): 415 to 471 s each on 16 vCPUs (AMD EPYC)."]}